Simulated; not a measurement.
{"formula": "Rh4AuZnGa2", "space_group": "P4/mmm", "property": "Bader charges", "method": {"name": "r²SCAN, with Bader's analysis of the density", "program": "our DFT code", "known_error": "In our tests on over 100 crystals, our DFT code's and VASP's mean charges of an element differed by 0.01 e in the median, and by about 0.3 e at most, in perchlorates, where our DFT code's match a calculation with all the electrons."}, "notes": ["A Bader charge is not an oxidation state: in a salt it's usually smaller, and in an alloy it also counts how the atoms share the space.", "Our own script averages the atoms' charges, and gives any maximum of the density on a bond between two like atoms of a non-metal or metalloid to those atoms.", "Electrons between the atoms, as in an electride, count as an atom's unless the density has a maximum there.", "The values leave out spin–orbit coupling."], "structure": {"cell": {"a": 4.263, "c": 6.198}, "sites": [["Rh", "4i", 0, 0.5, 0.2633], ["Au", "1a", 0, 0, 0], ["Zn", "1d", 0.5, 0.5, 0.5], ["Ga", "1b", 0, 0, 0.5], ["Ga", "1c", 0.5, 0.5, 0]], "relaxed_in": "r²SCAN", "starting_structure": "a calculated one from the Open Quantum Materials Database"}, "values": {"mean_charges_e": {"Rh": -0.38, "Au": -0.32, "Zn": 0.52, "Ga": 0.66}, "mean_basin_volumes_Å3": {"Rh": 15.8, "Au": 16.5, "Zn": 10.3, "Ga": 11.3}}, "ground_state": {"method": "r²SCAN", "program": "our DFT code", "energy_above_hull_meV_per_atom": 109, "magnetic_order": "none"}, "run_times": {"this_property": ["Our DFT code, r²SCAN single point with Bader charges (8 atoms, 768 k-points): 17 s on 4 vCPUs (AMD EPYC)."]}}